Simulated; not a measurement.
{"formula": "Sr3SbBO3", "space_group": "P6_3/mmc", "property": "point defect", "of": {"defect": "C on Sb's site"}, "method": {"name": "r²SCAN supercell at one k-point, searched from several starting structures in PBEsol, corrected for its size, and set against HSE06's band edges", "program": "VASP 6.6.1, with our DFT code for the band edges and the permittivity, and pydefect 0.10.1 for the correction", "known_error": "Twenty-four acceptors' levels were 0.26 eV from measured ones on average, and mostly too deep; formation energies were 0.5 eV off for Schottky and Frenkel pairs, nearly all in halides, and a like calculation of neutral oxygen vacancies was 0.8 eV off."}, "notes": ["Charges from +3 to −1 were calculated, in a supercell of 64 atoms whose images lie 10.7 Å apart. There, at one mean-value k-point, away from Γ, VASP relaxed 21 defect structures with PBEsol, and then, with r²SCAN, the best at each charge that the defect held. A relaxation stops, often at its first step in the second functional, once it is predicted to gain under 4 meV more in the first or 8 meV in the second, and that gain is counted. One that runs out of steps may have up to 50 meV left. The size correction (after Kumagai and Oba) uses a static permittivity of 10.4 to 11.3 by axis.", "O₂ is taken as no richer than at 1000 K and 1 bar, and all else is at 0 K.", "The remaining notes are on the crystal's structure and ground state.", "The gap in r²SCAN is typically 20 to 30% too narrow, by our tests.", "With spin–orbit coupling a gap in r²SCAN is usually too narrow, so it needn't be nearer the real one than the gap without."], "caution": "Some of these results are doubtful; see the notes after them.", "values": {"host_band_gap_eV": 2.93, "stable_charges": [2, 1, 0, -1], "transition_levels": [{"charges": "+2/+1", "above_valence_band_eV": 0.19, "below_conduction_band_eV": 2.73}, {"charges": "+1/0", "above_valence_band_eV": 0.96, "below_conduction_band_eV": 1.96}, {"charges": "0/-1", "above_valence_band_eV": 1.65, "below_conduction_band_eV": 1.28}], "formation_energy_with_fermi_level_at_valence_band_top_eV": {"+2": 3.04, "+1": 3.23, "0": 4.19, "-1": 5.84}, "formation_energy_with_fermi_level_in_mid_gap_eV": 4.19, "growth_for_these_energies": {"favours_the_defect": "most", "chemical_potentials_from_elements_at_0_K_eV": {"C": -0.08, "Sb": -2.37}, "in_equilibrium_with": ["solid SrB₆ from the Materials Project", "solid Sr₃(BO₃)₂ from the Materials Project", "solid SrO from the Materials Project", "solid SrB₂C₄ from our own calculations"]}, "unpaired_electrons": {"+2": 3, "+1": 2, "0": 1, "-1": 0}, "capture_of_a_carrier": {"charge_before": -1, "captures": "hole", "zero_phonon_line_eV": 1.65, "relaxation_energy_eV": 0.59, "mean_phonon_energy_meV": 32, "huang_rhys_factor": 18.5, "classical_barrier_to_nonradiative_capture_eV": 0.47, "emission_peak_if_radiative_eV": 1.06, "emission_width_at_300_K_eV": 0.44}}, "structure": {"cell": {"a": 5.344, "c": 13.673}, "sites": [["Sr", "2b", 0, 0, 0.25], ["Sr", "4f", "1/3", "2/3", 0.6112], ["Sb", "2a", 0, 0, 0], ["B", "2c", "1/3", "2/3", 0.25], ["O", "6h", 0.4829, 0.9658, 0.25]], "relaxed_in": "r²SCAN", "starting_structure": "a calculated one, made by putting other elements into a structure from the Materials Project or the Crystallography Open Database and relaxing it with the learned potential PET-OMat"}, "ground_state": {"method": "r²SCAN", "program": "our DFT code", "energy_above_hull_meV_per_atom": 0, "magnetic_order": "none"}, "notes_on_the_results": {"notes": ["Aligned by the mean electrostatic potential, HSE06's valence-band top lies 0.24 eV below r²SCAN's, and its conduction-band bottom 0.12 eV above r²SCAN's, whose gap is 2.57 eV with the supercell's settings. These values leave out spin–orbit coupling, which narrows the ground state's gap by 0.15 eV. Unless it is said below, a deep level stays put while those edges move, so its depth changes by that edge's shift.", "At a charge of −1, it has 8 Sr at 2.92 to 3.55 Å, where Sb had 8 Sr at 3.43 Å, and lies 0.3 Å off the site. At a charge of 0, with one unpaired electron and 83% of the atoms' spin on one C, it has 5 Sr at 2.82 to 3.62 Å, where Sb had 8 Sr at 3.43 Å (of which 3 Sr are now 3.70 to 3.83 Å away), and lies 0.5 Å off the site. At a charge of +1, with two unpaired electrons and 87% of the atoms' spin on one C, it has 8 Sr at 3.20 to 3.70 Å, where Sb had 8 Sr at 3.43 Å, and lies 0.3 Å off the site. At a charge of +2, with three unpaired electrons and 90% of the atoms' spin on one C, it has 8 Sr at 3.19 to 3.84 Å, where Sb had 8 Sr at 3.43 Å, and lies 0.4 Å off the site.", "At a charge of −1 the defect can capture a hole from the valence-band top, which frees 1.65 eV. The atoms then move, by 4.9 amu^½ Å in mass-weighted distance, and give 0.59 eV to phonons, so the emission peaks at 1.06 eV. Of that relaxation, 0.23 eV is the correction for the cell's size, mostly for the ions' polarisation beyond it. The motion and its forces are only those within the cell. By the forces that set off that motion, the phonons' mean energy is 32 meV, and so the Huang–Rhys factor is 19. That makes the band 0.32 eV wide at half its height in the cold, and 0.44 eV at 300 K. The two states' parabolas cross 0.47 eV up, which is the classical barrier to capture without light. Any error in HSE06's gap passes into these energies. Stiff modes rule the phonons' mean energy, so the Huang–Rhys factor is a lower bound. The hole is taken from its band's edge, though by this method it first traps itself in this crystal, by 0.32 eV, which would lower the zero-phonon line by as much. In our tests in GaN, this method's emission peaks were 0.15 to 0.9 eV too low.", "That near the valence-band top, and at so high a charge, (+2/+1) may not lie in the gap at all, given the error of the correction for the cell's size.", "With the Fermi level at the valence-band top, the formation energy is 5.96 eV at a charge of +3. By these runs that charge is never stable, and in a larger cell the defect may not keep it.", "The level (+2/+1) lies inside r²SCAN's own valence band, and would leave the gap if it moved with that edge to HSE06's. By this method, the last hole at a charge of +2 is bound hardly more deeply, if at all, than one that traps itself in the perfect crystal, which gains 0.32 eV with its self-interaction avoided. So it may belong or pass to the host, and that charge may not be stable. Each charge's spin was chosen at a k-point that splits degenerate levels, and in PBEsol unless another came close there, so a higher one may be the true one. Only the nearest neighbours are listed, so longer bonds may be left out. HSE06 often makes so wide a gap too narrow, by a few tenths of an eV or, in the widest, by over 2 eV, so levels may lie further from one edge or both than is given, and one just inside the true gap may be missed. The edges' error also passes into the formation energies of charged states, and of those with a shallow or localised carrier."]}, "run_times": {"this_property": ["Our DFT code, r²SCAN single point (16 atoms, 50 k-points): 6 s on 4 vCPUs (AMD EPYC 9R45).", "Our DFT code, HSE06 single point with band energies (16 atoms, 50 k-points, bands at 3 k-points): 56 s on 16 vCPUs (AMD EPYC).", "Our DFT code, r²SCAN single point with band energies (16 atoms, 108 k-points, bands at 4 k-points): 11 s on 4 vCPUs (Intel Xeon Platinum 8375C).", "Our DFT code, r²SCAN DFPT Γ-point phonons, permittivity and Born charges with their ground state (16 atoms, 50 k-points, further k-points of its own for the field's response): 5.2 min on 4 vCPUs (Intel Xeon Platinum 8175M).", "pydefect, finite-size charge corrections, 22 runs: 1 to 4 s each on 4 vCPUs, summing to 48 s.", "Its runs, timed or not, include those on the perfect crystal, and any on an element, but not those behind its hull of competing phases."]}}